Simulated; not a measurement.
{"formula": "CsSeF6", "space_group": "R-3m", "property": "band gap", "method": {"name": "HSE06, without phonons or spin–orbit coupling", "program": "dft", "known_error": "We have no test on such magnets, and in our tests on 44 magnetic insulators of 3d metals HSE06 missed the measured gap by 0.7 eV on average."}, "notes": ["Whether the gap is direct is judged in the zone of the magnetic cell, which is 4 times as large as the crystal's primitive cell and folds its bands.", "The remaining notes are on the crystal's structure and ground state.", "r²SCAN can choose the wrong magnetic order, or give one to a crystal that really has none."], "caution": "The crystal's structure or ground state is in some doubt; see the notes after the results.", "values": {"band_gap_eV": 1.79, "gap_type": "direct", "least_direct_gap_eV": 1.79, "sizes_of_the_largest_moments_within_atomic_spheres_μB": {"Se": 0.16, "F": 0.13}}, "structure": {"cell": {"a": 7.962, "c": 7.971}, "sites": [["Cs", "3a", 0, 0, 0], ["Se", "3b", 0, 0, 0.5], ["F", "18h", 0.1075, 0.8925, 0.6342]], "relaxed_in": "r²SCAN", "starting_structure": "a calculated one from the Alexandria database"}, "ground_state": {"method": "r²SCAN", "program": "dft", "energy_above_hull_meV_per_atom": 31, "band_gap_eV": 0.78, "magnetic_order": "antiferromagnetic", "kind_of_order_is_decided_in_this_method": false}, "notes_on_the_results": {"notes": ["The remaining notes are on the crystal's structure and ground state.", "The magnetic order is undecided, since the lowest states are too close to rank with confidence.", "The gap depends on the order: in r²SCAN and on the same k-points, another state, with a net moment of 1.0 μB per formula unit, has a gap that is 0.25 eV narrower."]}, "run_times": {"this_property": ["HSE06 single point with band energies (32 atoms, 16 k-points, bands at 2 k-points, spin-polarised): 84 s on 16 vCPUs (AMD EPYC)."]}}